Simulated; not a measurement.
{"material": "amorphous Al₆₇Si₂₆B₇ oxynitride with 48% N", "family": "silicate glasses and oxynitrides", "design": {"base": "Al", "second": "Si", "second_percent": 26, "third": "B", "third_percent": 7, "fourth": null, "fourth_percent": 0, "nitrogen": 48}, "nominal_atomic_percent": {"Al": 28.95, "B": 3.02, "N": 27.26, "O": 29.53, "Si": 11.23}, "method": "One cell of this glass, which learned potentials quenched from the melt and DFT then relaxed. One cell's values scatter about the glass's. Springs kept the hot anions from pairing. So fast a quench leaves more disorder than a real glass has, and the composition may really crystallise or unmix. VASP then calculated the cells in r²SCAN+rVV10 at one k-point, without spin. A cell counts as relaxed if no force is over 0.15 eV/Å. A learned potential proposes how the ions follow a strain or a field, and directions in which it slides are pinned. That can leave one cell's modulus a fifth too high. The moduli are Voigt's averages, an upper bound. Neighbours are counted within 1.32 times the cation's usual distance to its three nearest anions, and their means are over the cations. The mean bond length averages each kind of bond's median. The formation energy is from the elements' crystals and molecules, whose runs had their own cutoff and k-meshes, with no correction. The electrons' responses are plain r²SCAN's. The spectrum is of independent electrons on a finer mesh, with the empty bands raised by HSE06's shift. Tauc's line is fitted where α is 30,000 to 200,000 per cm, and no gap is given where it ends well below the cells' lowest transitions. The index is at 633 nm, from ε∞ in a finite field, with that spectrum's dispersion.", "check_against_measurements": {"summary": "Against measurements on dense films and bulk glasses of oxides and oxynitrides, this method's mean error, and its root-mean-square error in a change, were: density 1% low and 5% (45 cases); Young's modulus 18% low and 21% (29 cases); index 1% high and 3% (34 cases); dielectric constant κ 3% low and 37% (76 cases); Tauc gap 13% low and 23% (31 cases, and 1 with no value). Over amorphous materials of all sorts, they were 1% high and 2% for 50 bond lengths, and 1% high and 13% for 53 coordination numbers. No formation energy or thermal conductivity was compared.", "properties": {"density": {"bar": "met", "least_change_taken_as_resolved": "12%"}, "Young's modulus": {"bar": "missed, with an error in a change of 21% (23% among films), against a bar of 11% and 64% for predicting no change", "least_change_taken_as_resolved": "26%"}, "refractive index": {"bar": "missed, with an error in a change of 4.1% among films, against a bar of 3.5% and 19% for predicting no change", "least_change_taken_as_resolved": "7%"}, "dielectric constant κ": {"bar": "missed, with an error in a change of 37% (45% among films), against a bar of 15% and 90% for predicting no change", "least_change_taken_as_resolved": "57%"}, "Tauc gap": {"bar": "missed, with an error in a change of 23%, against a bar of 9% and 39% for predicting no change", "least_change_taken_as_resolved": "26%"}, "mean bond length": {"bar": "missed, with an error in a change of 2.7% among films, against a bar of 2% and 22% for predicting no change", "least_change_taken_as_resolved": "4%"}, "mean coordination number": {"bar": "missed, with an error in a change of 13% (15% among films), against a bar of 10% and 69% for predicting no change", "least_change_taken_as_resolved": "17%"}}}, "caution": "Some of these results are doubtful; see the notes after them.", "atoms_in_the_cell": {"Al": 29, "B": 3, "N": 28, "O": 30, "Si": 12}, "density_g_per_cm3": 2.861, "youngs_modulus_gpa": 163.471, "mean_coordination": 4.091, "mean_bond_length_angstrom": 1.793, "formation_energy_ev_per_atom": -2.074, "bulk_modulus_gpa": 118.0, "shear_modulus_gpa": 64.404, "failures": [], "structure_from_the_learned_potential": {"cubic_cell_side_angstrom": 10.571, "positions_angstrom": {"Al": [[1.356, 6.453, 7.248], [0.362, 8.172, 2.098], [5.923, 8.195, 1.328], [9.168, 3.133, 3.741], [4.509, 4.526, 8.544], [8.831, 6.032, 3.037], [10.289, 1.971, 1.295], [9.008, 9.507, 0.989], [10.28, 6.67, 10.007], [0.793, 4.95, 1.938], [8.31, 1.648, 10.216], [5.206, 10.077, 6.753], [4.09, 0.082, 1.778], [2.266, 10.074, 6.949], [5.88, 2.381, 2.582], [6.613, 2.942, 5.013], [4.228, 5.465, 1.086], [10.477, 9.025, 6.248], [4.498, 7.365, 7.049], [3.6, 1.673, 4.673], [8.905, 4.657, 0.116], [0.318, 9.824, 9.779], [6.796, 6.56, 9.43], [9.09, 6.006, 7.37], [0.254, 6.026, 4.738], [2.645, 6.781, 3.066], [4.808, 1.732, 9.628], [2.82, 4.691, 5.648], [5.684, 10.079, 3.707]], "B": [[7.11, 8.87, 8.042], [2.337, 5.831, 9.543], [6.274, 10.455, 0.806]], "N": [[3.47, 5.296, 9.94], [6.28, 10.431, 5.338], [6.548, 0.808, 10.219], [3.551, 3.757, 7.098], [2.498, 3.091, 4.482], [7.784, 10.13, 7.633], [5.577, 6.023, 8.088], [0.025, 6.503, 2.888], [7.927, 1.926, 5.828], [9.653, 9.312, 2.67], [0.99, 0.659, 3.592], [7.331, 3.322, 3.299], [2.062, 8.52, 2.796], [9.618, 0.446, 0.098], [10.302, 8.304, 0.218], [5.864, 8.378, 3.149], [9.345, 10.147, 5.301], [0.233, 3.298, 2.644], [3.07, 1.556, 8.902], [6.697, 4.071, 6.437], [8.043, 5.421, 1.5], [7.906, 2.199, 8.529], [5.912, 0.626, 2.134], [3.67, 0.055, 3.665], [10.443, 7.106, 6.383], [5.24, 6.55, 5.499], [8.664, 5.828, 9.22], [1.238, 6.403, 9.017]], "O": [[1.177, 2.29, 0.35], [1.843, 10.322, 10.461], [7.252, 9.354, 0.951], [9.33, 4.941, 4.414], [5.933, 8.581, 7.395], [10.553, 5.194, 0.417], [7.454, 8.18, 9.125], [3.07, 1.053, 6.338], [8.911, 2.967, 0.565], [5.144, 2.376, 4.238], [5.346, 3.344, 9.492], [9.155, 1.386, 3.016], [0.731, 9.673, 7.856], [1.555, 9.42, 5.41], [2.443, 5.565, 1.761], [5.722, 6.668, 0.429], [2.08, 5.934, 4.497], [10.454, 2.662, 5.085], [4.93, 9.535, 0.664], [3.706, 9.103, 7.0], [9.362, 4.024, 7.128], [7.755, 6.548, 6.48], [3.0, 6.433, 6.844], [6.878, 5.923, 3.569], [1.073, 2.417, 7.404], [3.702, 1.425, 0.715], [5.418, 4.109, 1.797], [5.421, 0.848, 7.923], [4.388, 6.328, 2.86], [1.008, 4.791, 6.307]], "Si": [[9.852, 0.041, 3.688], [2.097, 9.873, 3.821], [1.116, 2.418, 3.847], [6.958, 0.782, 8.5], [2.284, 1.303, 10.363], [7.869, 0.192, 5.932], [7.91, 3.056, 7.105], [2.753, 2.344, 7.475], [6.863, 4.7, 2.403], [6.359, 5.734, 6.549], [5.573, 6.925, 3.899], [0.189, 3.392, 6.511]]}}, "structure_relaxed_by_dft": {"cubic_cell_side_angstrom": 10.552, "positions_angstrom": {"Al": [[1.359, 6.452, 7.226], [0.363, 8.15, 2.084], [5.896, 8.177, 1.323], [9.151, 3.136, 3.731], [4.494, 4.52, 8.533], [8.802, 6.044, 3.04], [10.264, 1.96, 1.306], [8.992, 9.488, 0.99], [10.257, 6.661, 9.98], [0.788, 4.944, 1.93], [8.306, 1.643, 10.197], [5.167, 10.06, 6.75], [4.08, 0.087, 1.783], [2.246, 10.043, 6.931], [5.85, 2.386, 2.561], [6.607, 2.927, 4.993], [4.22, 5.457, 1.076], [10.443, 9.004, 6.235], [4.49, 7.345, 7.044], [3.6, 1.668, 4.679], [8.895, 4.645, 0.104], [0.323, 9.808, 9.771], [6.792, 6.541, 9.413], [9.075, 5.986, 7.347], [0.263, 6.008, 4.727], [2.654, 6.767, 3.059], [4.809, 1.735, 9.615], [2.827, 4.69, 5.647], [5.673, 10.063, 3.708]], "B": [[7.097, 8.844, 8.017], [2.33, 5.843, 9.532], [6.275, 10.447, 0.817]], "N": [[3.458, 5.291, 9.924], [6.252, 10.417, 5.339], [6.55, 0.811, 10.211], [3.555, 3.743, 7.084], [2.49, 3.08, 4.492], [7.775, 10.106, 7.617], [5.569, 6.009, 8.071], [0.024, 6.49, 2.88], [7.917, 1.914, 5.809], [9.634, 9.282, 2.673], [0.986, 0.657, 3.578], [7.317, 3.311, 3.28], [2.066, 8.5, 2.784], [9.613, 0.447, 0.104], [10.282, 8.294, 0.218], [5.86, 8.369, 3.15], [9.322, 10.126, 5.286], [0.234, 3.302, 2.643], [3.067, 1.567, 8.9], [6.697, 4.063, 6.41], [8.042, 5.415, 1.49], [7.894, 2.189, 8.512], [5.903, 0.622, 2.14], [3.663, 0.054, 3.664], [10.418, 7.097, 6.362], [5.226, 6.527, 5.483], [8.653, 5.813, 9.193], [1.237, 6.429, 8.996]], "O": [[1.173, 2.292, 0.363], [1.85, 10.305, 10.454], [7.237, 9.328, 0.956], [9.319, 4.93, 4.401], [5.906, 8.567, 7.384], [10.541, 5.185, 0.405], [7.445, 8.158, 9.104], [3.065, 1.035, 6.339], [8.897, 2.962, 0.565], [5.131, 2.382, 4.224], [5.345, 3.349, 9.482], [9.144, 1.388, 2.992], [0.716, 9.657, 7.845], [1.538, 9.403, 5.393], [2.437, 5.554, 1.755], [5.715, 6.651, 0.422], [2.083, 5.919, 4.486], [10.427, 2.649, 5.075], [4.901, 9.518, 0.665], [3.68, 9.07, 6.99], [9.344, 4.013, 7.115], [7.74, 6.543, 6.462], [3.004, 6.393, 6.834], [6.885, 5.922, 3.554], [1.067, 2.408, 7.397], [3.704, 1.443, 0.726], [5.404, 4.102, 1.79], [5.404, 0.834, 7.931], [4.393, 6.317, 2.842], [1.001, 4.789, 6.291]], "Si": [[9.83, 0.038, 3.675], [2.09, 9.855, 3.803], [1.114, 2.417, 3.838], [6.949, 0.771, 8.492], [2.287, 1.311, 10.358], [7.846, 0.183, 5.918], [7.895, 3.04, 7.089], [2.751, 2.339, 7.47], [6.859, 4.691, 2.389], [6.347, 5.721, 6.532], [5.571, 6.915, 3.892], [0.19, 3.385, 6.496]]}}, "notes_on_the_results": {"known_limit": "Over the 6 cells of amorphous Al₆₇Si₂₆B₇ oxynitride with 48% N, 2 of the 18 B atoms have only two neighbours. The learned potential's fast quench often leaves such atoms, so boron's coordination here, and the properties that depend on it, needn't be a real glass's."}, "run_times": ["melt and quench on the learned potential PET-MAD-S 1.6 (with VASP's single points, to correct its pressure), 6 runs (97 to 104 atoms): 2,701 to 3,795 s each on 4 vCPUs (Intel Xeon).", "r²SCAN+rVV10 relaxation in VASP, 6 runs (97 to 104 atoms): 222 to 328 s each on 16 vCPUs (AMD EPYC, Intel Xeon).", "r²SCAN response to a field in VASP, 4 runs (97 to 104 atoms): 731 to 1,380 s each on 16 vCPUs (AMD EPYC).", "r²SCAN+rVV10 force constants in VASP, 4 runs (97 to 104 atoms): 549 to 724 s each on 16 vCPUs (AMD EPYC).", "r²SCAN+rVV10 elastic constants in VASP, 6 runs (97 to 104 atoms): 556 to 990 s each on 16 vCPUs (AMD EPYC, Intel Xeon).", "HSE06 levels in VASP, 4 runs (97 to 104 atoms): 88 to 157 s each on 16 vCPUs (AMD EPYC, Intel Xeon).", "r²SCAN optical spectrum in VASP, 4 runs (97 to 104 atoms): 354 to 478 s each on 16 vCPUs (AMD EPYC, Intel Xeon)."]}